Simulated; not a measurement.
{"formula": "GdCu", "space_group": "Pm-3m", "property": "surface energy and work function", "of": {"face": "(1 0 0)", "termination": "half a plane of Cu, with Gd at 1.74 Å beneath it as cut"}, "method": {"name": "r²SCAN on a slab", "program": "dft", "known_error": "In our r²SCAN tests on four faces of Fe and Ni, work functions were 0.25 to 1.0 eV too low, and Fe's mean surface energy matched measurement; other magnets' are untested."}, "notes": ["The slab was started in the crystal's magnetic order, and no other was tried at the face.", "The surface stress is rough: in our test on one face of a metal, it went from 0.8 to 1.9 N/m with the mesh and the thickness.", "The moments are sizes, for each element's outermost atoms, however deep those lie. Each is within a sphere whose radius is about 0.4 of its atom's shortest bond, so a change in that bond at the face changes the value by that alone.", "The cut leaves half of one plane on each side, and a face that ends in a whole plane can have very different values.", "The slab is bare and stoichiometric. A learned potential (PET-OMat, with Tb for Gd) chose its cut and starting positions, from which r²SCAN relaxed it. A reconstruction may have been missed, and no other thickness was tried.", "The remaining notes are on the crystal's structure and ground state.", "A real form can lie above another if it is made at high pressure or temperature. DFT can also misrank two forms, as r²SCAN puts rutile above anatase, and hcp Co above bcc.", "r²SCAN can choose the wrong magnetic order in a metal."], "caution": "The crystal's structure or ground state is in some doubt; see the notes after the results.", "values": {"surface_energy_J_per_m2": 1.43, "work_function_eV": 3.86, "tensile_surface_stress_averaged_over_directions_N_per_m": 0.6, "outer_atoms_move_out_from_slab_middle_A": {"Cu": -0.27}, "moment_within_spheres_of_topmost_atoms_μB": {"Gd": 7.12}, "their_moment_within_spheres_in_the_crystal_μB": {"Gd": 7.19}}, "structure": {"cell": {"a": 3.49}, "sites": [["Gd", "1a", 0, 0, 0], ["Cu", "1b", 0.5, 0.5, 0.5]], "relaxed_in": "r²SCAN", "starting_structure": "a measured one from the Crystallography Open Database", "slab": {"atoms": 24, "thickness_A": 10.4, "surface_cell": {"a": 4.94, "b": 9.89, "gamma": 90.0}}}, "ground_state": {"method": "r²SCAN", "program": "dft", "energy_above_hull_meV_per_atom": 22, "magnetic_order": "antiferromagnetic"}, "notes_on_the_results": {"notes": ["The cut breaks 32.7 Gd–Cu (3.02 Å), 16.4 Cu–Cu (3.48 to 3.50 Å) and 8.2 Gd–Gd (3.48 Å) bonds per nm², for the two new faces together.", "Another cut of this face gives 1.45 J/m², as the mean of its two sides.", "The remaining notes are on the crystal's structure and ground state.", "The crystal lies 22 meV per atom above another structure of this formula, one from our own calculations in space group Cmcm.", "In its magnetic order, a distortion strains the crystal by up to 0.3%, which is averaged out in the structure that is given."]}, "run_times": {"this_property": ["The learned potential PET-OMat, first guess at the structure, which DFT may not use (4 atoms): 11 s on 4 vCPUs (AMD EPYC).", "The learned potential PET-OMat, screening and relaxations of candidate slabs, 3 runs (at most 96 atoms): from 23 s (1 face) to 2.7 min (7 faces) on 16 vCPUs (AMD EPYC), summing to 4.0 min.", "r²SCAN relaxation in a fixed cell, 5 runs (spin-polarised, cell with vacuum): from 54 s (12 atoms, 64 k-points, 4 steps) to 4.0 min (24 atoms, 32 k-points, 5 steps) on 16 vCPUs, summing to 9.4 min.", "r²SCAN single point, 6 runs (spin-polarised): from 31 s (12 atoms, 176 k-points, cell with vacuum) to 7.2 min (24 atoms, 77 k-points, cell with vacuum) on 16 vCPUs, summing to 15 min.", "r²SCAN single point, 3 runs (4 atoms, spin-polarised): from 37 s (2,299 k-points) to 1.8 min (2,541 k-points) on 4 vCPUs (Intel Xeon), summing to 3.6 min.", "Together these used 7.8 vCPU-hours.", "These runs were for 5 cuts of its faces together."]}}